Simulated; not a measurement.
{"formula": "Be2Ge2As3P", "space_group": "C2", "property": "point defect", "of": {"defect": "As on P's site"}, "method": {"name": "HSE06 supercell at one k-point, with the atoms held where r²SCAN left them after a search in PBEsol, and corrected for its size", "program": "VASP 6.6.1, with our DFT code for the band gap and the permittivities, and pydefect 0.10.1 for the correction", "known_error": "This sort of defect wasn't checked systematically, but donors' levels deeper than 0.1 eV were 0.3 eV from measured ones on average, and anion vacancies' 0.5 eV."}, "notes": ["Charges from +2 to −2 were calculated, in a supercell of 48 atoms whose images lie 10.0 Å apart. There, at one mean-value k-point, away from Γ, VASP relaxed 13 defect structures with PBEsol, and then, with r²SCAN, the best at each charge that the defect held. A relaxation stops, often at its first step in the second functional, once it is predicted to gain under 4 meV more in the first or 8 meV in the second, and that gain is counted. One that runs out of steps may have up to 50 meV left. The size correction (after Kumagai and Oba) uses a static permittivity of 11.7 to 12.0 by axis.", "VASP then ran HSE06 on one of the defect's structures and on the perfect cell, with the atoms held. Those are the states that were stable in r²SCAN or might become so, and the hybrid hasn't tested any other charge. The valence-band top is the perfect cell's highest level, moved by r²SCAN's step from its k-point to the true top, and the gap of 1.3 eV is HSE06's by our DFT code.", "An electron that might trap itself beside it wasn't sought. Only the nearest neighbours are listed, so longer bonds may be left out."], "structure": {"cell": {"a": 11.984, "b": 5.35, "c": 5.342, "beta": 116.46}, "sites": [["Be", "4c", 0.1216, 0, 0.8631], ["Ge", "4c", 0.1235, 0.4864, 0.379], ["As", "2a", 0, 0.7696, 0], ["As", "4c", 0.2501, 0.2428, 0.2199], ["P", "2b", 0, 0.2189, 0.5]], "relaxed_in": "r²SCAN", "starting_structure": "a calculated one from the Open Quantum Materials Database"}, "values": {"host_band_gap_eV": 1.33, "stable_charges": [0], "transition_levels": []}, "ground_state": {"method": "r²SCAN", "program": "our DFT code", "energy_above_hull_meV_per_atom": 3, "magnetic_order": "none"}, "notes_on_the_results": {"notes": ["The defect is neutral at every Fermi level, with no level found in the gap. No positive state was found to be stable in the gap. No negative state was found to be stable in the gap.", "Counting from the valence-band top, the study from r²SCAN's energies, in the same gap, has no level in the gap.", "At a charge of 0, it has 2 Be at 2.24 Å and 2 Ge at 2.43 Å, where P had 2 Be at 2.18 Å and 2 Ge at 2.35 Å.", "The remaining notes are on the crystal's structure and ground state.", "At its size, the gap in r²SCAN is typically 20 to 40% too narrow, by our tests, and can be under half the real one."]}, "run_times": {"this_property": ["Our DFT code, r²SCAN single point (8 atoms, 60 k-points): 11 s on 4 vCPUs (AMD EPYC).", "Our DFT code, HSE06 single point with band energies (8 atoms, 5×5×5 k-mesh, bands at 3 k-points): 99 s on 16 vCPUs (AMD EPYC).", "Our DFT code, r²SCAN single point with band energies (8 atoms, 135 k-points, bands at 4 k-points): 16 s on 4 vCPUs (AMD EPYC).", "Our DFT code, r²SCAN DFPT Γ-point phonons, permittivity and Born charges with their ground state (8 atoms, 128 k-points, 432-point k-mesh for the density and further k-points of its own for the field's response): 1.8 min on 16 vCPUs (AMD EPYC).", "pydefect, finite-size charge corrections, 12 runs: 2 to 3 s each on 4 vCPUs (AMD EPYC), summing to 32 s.", "Its runs, timed or not, include those on the perfect crystal, and the semilocal search for the defect's structures."]}}